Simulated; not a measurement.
{"formula": "BaAgZn2", "space_group": "Pmmn", "property": "orbital make-up of the electronic states", "method": {"name": "r²SCAN, with Löwdin's projections of the states", "program": "our DFT code", "known_error": "In our tests on 61 crystals, our DFT code and VASP agreed within 0.05 eV on a centre and 1 point on a share nine times in ten, but another choice of orbitals often changes a share by 10 to 60% of itself, and typically moves a centre by 0.1 eV, or by 0.3 for an early metal's d and 0.7 for a metal's p."}, "notes": ["Our DFT code projects the states on free atoms' orbitals, made orthogonal by Löwdin's method, and our own script averages over energy, so counts and shares are approximate.", "A shell's centre is the mean energy of the middle 80% of its filled states, over all its element's atoms, and its marks are the means around their 10% and 90% points. Its count includes its share of the bonds, so a formally empty shell has one too.", "In our tests against measurement (in arXiv:1505.05245 and arXiv:2007.11150), r²SCAN put the d states of Zn and Cd 1.6 to 3.2 eV too high.", "Energies are from the Fermi level, and states are counted down to −12 eV, or −17 for Ba 5p and Zn 3d. A shell may have gaps between its marks, so its centre is a mean and needn't be a level. Weight in a distant band can pull a mark far out, and the centre too.", "Densities of states are of both spins, and are converged to about 5%, except beside narrow peaks and in dips. Those at the Fermi level are averaged over about 0.1 eV, so beside a steep edge they take in its tail.", "The empty d shell of Ba is projected on for the shares, and not for the counts.", "The d shell of Ba is wide enough to take in part of the neighbours' states, so its weight at the Fermi level can be too high.", "These states are calculated without spin–orbit coupling, which would split Ba 5p."], "caution": "Some of these results are doubtful; see the notes after them.", "values": {"filled_shells": {"Ba 5p": {"electrons_per_atom": 6.0, "centre_eV": -14.16, "lower_mark_eV": -14.3, "upper_mark_eV": -14.0}, "Ag 4d": {"electrons_per_atom": 9.9, "centre_eV": -5.07, "lower_mark_eV": -6.1, "upper_mark_eV": -4.5}, "Zn 3d": {"electrons_per_atom": 10.0, "centre_eV": -7.46, "lower_mark_eV": -7.8, "upper_mark_eV": -7.0}}, "states_at_the_fermi_level_per_eV_per_atom": 0.51, "mean_states_per_eV_per_atom_in_ranges_from_the_fermi_level": {"−1.5 to 0 eV": 0.44, "−0.3 to 0 eV": 0.61, "0 to 0.3 eV": 0.52, "0 to 1.5 eV": 0.59}, "shares_at_the_fermi_level_percent": {"Ba 5d": 48, "Ag 4d": 2, "Zn 3d": 1, "the rest": 50}, "states_at_the_fermi_level_per_eV_per_atom_of_its_element": {"Ba 5d": 0.98, "Ag 4d": 0.041, "Zn 3d": 0.007}}, "structure": {"origin_choice": 2, "cell": {"a": 4.44, "b": 7.415, "c": 6.211}, "sites": [["Ba", "2a", 0.25, 0.25, 0.0982], ["Ag", "2b", 0.25, 0.75, 0.3669], ["Zn", "4e", 0.25, 0.0505, 0.6012]], "relaxed_in": "r²SCAN", "starting_structure": "a calculated one from the Alexandria database"}, "ground_state": {"method": "r²SCAN", "program": "our DFT code", "energy_above_hull_meV_per_atom": 70, "magnetic_order": "none"}, "notes_on_the_results": {"notes": ["Within 1.5 eV of the Fermi level the density of states, per eV and atom and averaged over about 0.1 eV, is highest (0.78) at +0.50 eV. Within 1.5 eV of the Fermi level it is lowest (0.27) at the lower end of that range.", "The rest of the states lies in shells that aren't named, such as most elements' outer s, or in no orbital, as between the atoms. At the Fermi level it is so large that the named shells are a poor description. Most metals' empty p shells aren't projected on, so their neighbours' counts and shares take in part of that weight."]}, "run_times": {"this_property": ["Our DFT code, r²SCAN single point with density of states, 2 runs (8 atoms, 240 k-points, 1,485-point k-mesh for the density of states): 31 to 40 s each on 16 vCPUs (Intel Xeon).", "Of these, the runs added for the analysis of the shells (methods run: r²SCAN) used 8.3 vCPU-minutes.", "Of these, the runs added for the analysis of the Fermi level (methods run: r²SCAN) used 11 vCPU-minutes.", "A calculation may also rest on runs that weren't added for it."]}}